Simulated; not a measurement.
{"formula": "RbAgPS3", "space_group": "C2/m", "property": "relaxed structure and formation energy", "method": {"name": "r²SCAN+rVV10", "program": "dft"}, "notes": ["A learned potential took the relaxation's first steps, and DFT finished it. No distortion of lower symmetry was looked for, except any that an order of spins or orbitals brings, so the crystal may be unstable against one.", "The hull is built from a list of measured and predicted phases of these elements, in the same method. Most of those were relaxed by a learned potential and then loosely by DFT, which in a few left the potential's cell as it was.", "In our tests the cohesive energies of 22 transition metals missed by 0.4 eV per atom on average, and a compound carries its elements' errors in proportion.", "A label such as S1 counts that element's sites, in the structure's order.", "The formation energy is relative to bcc Rb, fcc Ag, black P (measured enthalpies usually start from red P or else from white P, which lies higher) and orthorhombic S₈.", "Our list of phases has no other structure of this formula, so none was compared.", "r²SCAN+rVV10 puts Cu's and Ag's filled d levels too high, so such a compound's gap is typically 0.6 to 1.1 eV too narrow, and can close."], "structure": {"cell": {"a": 11.937, "b": 6.913, "c": 7.965, "beta": 114.81}, "sites": [["Rb", "4i", 0.1978, 0, 0.7246], ["Ag", "4g", 0, 0.2347, 0], ["P", "4i", 0.4772, 0, 0.3464], ["S", "4i", 0.2953, 0, 0.1974], ["S", "8j", 0.0662, 0.2535, 0.3238]], "relaxed_in": "r²SCAN+rVV10", "before_relaxation": {"source": "a calculated one from the Open Quantum Materials Database", "space_group": "C2/m", "cell": {"a": 12.553, "b": 7.034, "c": 8, "beta": 111.75}, "sites": [["Rb", "4i", 0.1964, 0, 0.7161], ["Ag", "4g", 0, 0.2518, 0], ["P", "4i", 0.4794, 0, 0.3482], ["S", "4i", 0.3107, 0, 0.2111], ["S", "8j", 0.0636, 0.2565, 0.3193]]}}, "values": {"formation_energy_eV_per_atom": -0.704, "energy_above_hull_meV_per_atom": 0, "cohesive_energy_eV_per_atom": 3.5, "band_gap_eV": 2.02, "gap_is_direct": false, "least_direct_gap_eV": 2.07, "density_g_per_cm3": 3.57, "volume_Å3_per_atom": 24.86, "magnetic_order": "none", "dimensions_of_bonding": 3, "is_polar": false, "nearest_neighbours_Å": {"P–S": 1.99, "Ag–S": 2.36, "Rb–S": 3.39}, "neighbours": {"Rb": "9 S at 3.39 to 3.51 Å", "Ag": "2 S at 2.36 Å (174° apart)", "P": "3 S (1 at 1.99 and 2 at 2.06 Å) and 1 P at 2.27 Å", "S1": "1 P at 1.99 Å and 3 Rb (1 at 3.44 and 2 at 3.51 Å)", "S2": "1 P at 2.06 Å, 1 Ag at 2.36 Å (P–S–Ag 101°) and 3 Rb (1 at 3.39, 1 at 3.45 and 1 at 3.48 Å)"}, "shortest_distances_of_other_pairs_Å": {"Ag–Ag": 3.25, "Rb–Ag": 3.81}, "lowest_mixture_of_other_formulas": [{"formula": "RbAg2PS4", "space_group": "I-42m", "share_of_atoms": 0.638, "formation_energy_eV_per_atom": -0.589, "structure_is_from": "Alexandria"}, {"formula": "Rb2P2S6", "space_group": "Immm", "share_of_atoms": 0.169, "formation_energy_eV_per_atom": -0.821, "structure_is_from": "the Materials Project"}, {"formula": "Rb4P2S6", "space_group": "P2_1/c", "share_of_atoms": 0.159, "formation_energy_eV_per_atom": -1.127, "structure_is_from": "the Materials Project"}, {"formula": "Ag3P11", "space_group": "Cm", "share_of_atoms": 0.034, "formation_energy_eV_per_atom": -0.044, "structure_is_from": "the Materials Project"}], "energy_above_that_mixture_meV_per_atom": -8}, "notes_on_the_results": {"notes": ["No moments survive from a start with parallel spins.", "The band gap is indirect, from the zone-boundary point k = (1, 0, −0.5) to a point near k = (0.33, 0, −0.53). The least direct gap lies at the zone-boundary point k = (1, 0, −0.5). Here k is in the reciprocal axes of the conventional cell."], "on_the_method": {"known_error": "On compounds with a large volume per atom in our tests, it missed measured formation enthalpies by 0.06 eV per atom and volumes by 1.7% on average. Its competing phases and elements may have used any of our builds. Put on one zero, their energies agreed within 0.13 meV per atom in nine of ten, but about one magnetic run in fifty ended in another state."}}, "run_times": {"relaxation_and_ground_state": ["The learned potential PET-MAD, first guess at the structure, which DFT may not use (12 atoms): 12 s on 4 vCPUs (AMD EPYC).", "r²SCAN+rVV10 single point (12 atoms, 30 k-points, spin-polarised): 14 s on 4 vCPUs (AMD EPYC).", "r²SCAN+rVV10 single point (12 atoms, 144 k-points): 8 s on 16 vCPUs (AMD EPYC).", "r²SCAN+rVV10 relaxation (12 atoms, 30 k-points, 9 steps): 17 s on 16 vCPUs (Intel Xeon).", "r²SCAN+rVV10 single point with band energies, 2 runs (12 atoms, 30 k-points): 6 s (bands at 76 k-points) and 6 s (bands at 61 k-points) on 16 vCPUs (AMD EPYC).", "r²SCAN+rVV10 single point with band energies (12 atoms, 30 k-points, bands at 11 k-points): 10 s on 4 vCPUs (AMD EPYC).", "Together these used 12 vCPU-minutes."]}}